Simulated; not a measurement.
{"formula": "CuIn4AlSe8", "space_group": "P-42m", "property": "lattice thermal conductivity", "of": {"temperature_K": 300}, "method": {"name": "the phonons' Boltzmann equation with three-phonon, four-phonon and isotope scattering, and wave-like tunnelling between branches, on forces from r²SCAN+rVV10", "program": "The DFT code, phono3py 4.13 and FourPhonon 1.3, with our own scripts for the force constants", "known_error": "In our test of r²SCAN near 300 K on 44 crystals that are bonded in three dimensions, it lay typically 13% above single crystals' measured values and 50% above polycrystals', and one in ten was off by a factor of 2."}, "notes": ["In and Al are ordered here on sites with like surroundings, over which a real sample may mix them at random. The conductivity is the ordered model's. Scattering by disorder is left out, so the disordered alloy's may be several times lower, above all where it mixes unlike masses.", "The conductivity is a mean over directions, for the perfect lattice as it is at 0 K, whether or not that survives to this temperature.", "The force constants were fitted to the forces in 100 randomly displaced supercells, with Born charges found by perturbation theory with r²SCAN.", "The strongest bonds set the cubic forces' share, which says little of a loosely held atom.", "The carriers' medians are weighted by the heat that each mode carries, and that of the free path needn't be the product of the other two. These medians follow whichever modes still carry the heat, so more scattering can raise them.", "Branches are counted from the lowest at each wavevector.", "The phonons' mesh has 605 wavevectors, and a listed mode's share of the heat is that of all its equivalent wavevectors together. The modes nearest Γ also stand for the longer waves that the mesh misses, so their shares, and those of the lowest frequencies, depend on the mesh. The four-phonon rates are sampled at random, so the lifetime and share of a mode that is scattered mostly that way can be far off.", "Tunnelling between branches is in the conductivity, and is left out of the shares of the heat and of the medians.", "An element's sites are numbered in the order in which the structure lists them.", "Wavevectors q are in the reciprocal axes of the conventional cell.", "The remaining notes are on the crystal's structure and ground state.", "r²SCAN+rVV10 puts Cu's and Ag's filled d levels too high, so such a compound's gap is typically 0.6 to 1.1 eV too narrow, and can close."], "values": {"conductivity_W_per_m_K": 3.0, "conductivity_by_axis_W_per_m_K": {"a": 3.2, "b": 3.2, "c": 2.5}, "isotopically_pure_conductivity_W_per_m_K": 3.0, "conductivity_in_100_nm_grains_W_per_m_K": 1.8, "conductivity_by_axis_within_one_100_nm_grain_W_per_m_K": {"a": 2.0, "b": 2.0, "c": 1.4}, "frequency_below_which_heat_is_carried_in_100_nm_grains_cm-1": {"50%": 37, "90%": 68}, "percent_of_heat_by_the_lowest_three_branches_in_100_nm_grains": 56, "lattice_thermal_diffusivity_mm2_per_s": 2.1, "isochoric_heat_capacity_MJ_per_m3_K": 1.46, "heat_carriers": {"median_free_path_nm": 59, "median_speed_km_per_s": 1.7, "median_lifetime_ps": 34, "percent_of_heat_capacity_that_carries_half_the_heat": 0.81}, "frequency_below_which_heat_is_carried_cm-1": {"50%": 28, "90%": 61}, "percent_of_heat_by_frequency_cm-1": {"0 to 20": 31, "20 to 30": 23, "30 to 40": 17, "40 to 50": 9, "50 to 60": 9, "60 to 70": 6, "70 to 80": 2, "over 80": 3}, "percent_of_heat_by_branch": {"1": 27, "2": 23, "3": 20, "4": 5, "5": 5, "6": 2, "7 to 42": 18}, "modes_that_carry_the_most_heat": [{"branch": 3, "at": "q = (1/11, 0, 0)", "equivalent_wavevectors": 4, "frequency_cm-1": 17, "speed_km_per_s": 3.1, "lifetime_ps": 120, "percent_of_heat": 4.9}, {"branch": 3, "at": "q = (1/11, 0, 1/5)", "equivalent_wavevectors": 8, "frequency_cm-1": 28, "speed_km_per_s": 3.2, "lifetime_ps": 47, "percent_of_heat": 4.1}, {"branch": 1, "at": "q = (1/11, 0, 0)", "equivalent_wavevectors": 4, "frequency_cm-1": 12, "speed_km_per_s": 2.1, "lifetime_ps": 170, "percent_of_heat": 3.4}, {"branch": 2, "at": "q = (1/11, 0, 0)", "equivalent_wavevectors": 4, "frequency_cm-1": 12, "speed_km_per_s": 2.2, "lifetime_ps": 150, "percent_of_heat": 3.3}, {"branch": 1, "at": "q = (1/11, 0, 1/5)", "equivalent_wavevectors": 8, "frequency_cm-1": 11, "speed_km_per_s": 1.4, "lifetime_ps": 170, "percent_of_heat": 2.9}, {"branch": 3, "at": "q = (0, 0, 1/5)", "equivalent_wavevectors": 2, "frequency_cm-1": 19, "speed_km_per_s": 3.1, "lifetime_ps": 99, "percent_of_heat": 2.4}, {"branch": 2, "at": "q = (1/11, 0, 1/5)", "equivalent_wavevectors": 8, "frequency_cm-1": 19, "speed_km_per_s": 2.3, "lifetime_ps": 54, "percent_of_heat": 2.3}, {"branch": 3, "at": "q = (1/11, 1/11, 0)", "equivalent_wavevectors": 4, "frequency_cm-1": 26, "speed_km_per_s": 3.2, "lifetime_ps": 52, "percent_of_heat": 2.1}], "heat_capacity_weighted_anharmonic_linewidth_percent_of_frequency": 1.5, "cubic_forces_at_classical_thermal_displacements_percent_of_harmonic": 20, "four_phonon_percent_of_heat_carrying_phonons_scattering": 19, "tunnelling_percent_of_conductivity": 4}, "structure": {"cell": {"a": 5.789, "c": 11.211}, "sites": [["Cu", "1a", 0, 0, 0], ["In", "4m", 0, 0.5, 0.2447], ["Al", "1b", 0.5, 0.5, 0.5], ["Se", "4n", 0.2436, 0.2436, 0.3952], ["Se", "4n", 0.2562, 0.2562, 0.8927]], "relaxed_in": "r²SCAN+rVV10", "starting_structure": "a calculated one, made by putting other elements into a structure from the Materials Project or the Crystallography Open Database and relaxing it with the learned potential PET-OMat"}, "ground_state": {"method": "r²SCAN+rVV10", "program": "dft", "energy_above_hull_meV_per_atom": 8, "magnetic_order": "none"}, "notes_on_the_results": {"notes": ["The conductivity would be 26% higher without four-phonon scattering, and 1% lower in the relaxation-time approximation.", "Our own correction for the longest sound waves, which phono3py's mesh samples poorly, gives 13% of the conductivity.", "The grains' walls are taken to scatter every phonon. The conductivity in grains includes 0.11 W/(m K) of tunnelling, which was calculated again with the walls' scattering added to the modes' widths. The values by axis within one grain include tunnelling.", "Tunnelling isn't calculated again for the mean values without four-phonon scattering and with one isotope of each element, but is held at 0.11 W/(m K).", "By the fitted force constants, the lowest optical mode at Γ is 41 cm⁻¹, moving the atoms mostly perpendicular to c, with 43% of its kinetic energy on Se (29% on Se2 and 14% on Se1), 39% on In and 17% on Cu; and the lowest mode of the waves that double the cell, at Z, is 27 cm⁻¹, moving the atoms mostly perpendicular to c, with 50% of its kinetic energy on In and 46% on Se (35% on Se1 and 11% on Se2). Under 40 cm⁻¹ the fit can be off by tens of cm⁻¹, and can hide a weak instability. A mode can be low because its atoms are heavy, so these shares needn't show which atom is held most loosely.", "A separate calculation of its harmonic spectrum, by frozen waves, found no imaginary mode at its own wavevectors."]}, "run_times": {"this_property": ["Drawing of randomly displaced supercells: 1 s on 4 vCPUs (AMD EPYC).", "r²SCAN+rVV10 single point, 104 runs: from 12 s (56 atoms, 4 k-points) to 46 s (70 atoms, 8 k-points) on 16 vCPUs (AMD EPYC), summing to 41 min.", "r²SCAN DFPT permittivity and Born charges with their ground state (14 atoms, 100 k-points, 405-point k-mesh for the density and further k-points of its own for the field's response): 2.6 min on 16 vCPUs (AMD EPYC).", "phono3py and FourPhonon, phonon Boltzmann transport with three-phonon scattering and randomly sampled four-phonon processes, after a fit of force constants to given forces (14 atoms, 605 three-phonon q-points): 3.5 min on 16 vCPUs (AMD EPYC).", "Together these used 13 vCPU-hours."]}}